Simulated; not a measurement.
{"formula": "V3Pd13", "space_group": "Amm2", "property": "relaxed structure and formation energy", "method": {"name": "r²SCAN", "program": "dft", "known_error": "On magnetic metals in our tests, it missed measured formation enthalpies by 0.08 eV per atom and volumes by 2% on average. Its competing phases and elements may have used any of our builds. Put on one zero, their energies agreed within 0.13 meV per atom in nine of ten, but about one magnetic run in fifty ended in another state."}, "notes": ["A learned potential took the relaxation's first steps, and DFT finished it. No distortion of lower symmetry was looked for, except any that an order of spins or orbitals brings, so the crystal may be unstable against one.", "The hull is built from a list of measured and predicted phases of these elements, in the same method. Most of those were relaxed by a learned potential and then loosely by DFT, which in a few left the potential's cell as it was.", "In our tests the cohesive energies of 22 transition metals missed by 0.4 eV per atom on average, and a compound carries its elements' errors in proportion.", "The states at the Fermi level are averaged over about 0.1 eV.", "A label such as V1 counts that element's sites, in the structure's order.", "The formation energy is relative to bcc V and fcc Pd (ferromagnetic in r²SCAN, unlike the real metal; the moments lower that metal by about 10 meV per Pd atom).", "Our list of phases has no other structure of this formula, so none was compared.", "r²SCAN can give a metal moments that are too large, or that the real one lacks, and can choose the wrong order."], "caution": "Some of these results are doubtful; see the notes after them.", "values": {"formation_energy_eV_per_atom": -0.216, "energy_above_hull_meV_per_atom": 21, "cohesive_energy_eV_per_atom": 4.42, "band_gap_eV": 0.0, "states_at_fermi_level_per_eV_per_atom": 0.73, "unenhanced_sommerfeld_coefficient_mJ_per_K2_per_mol_of_atoms": 1.73, "density_g_per_cm3": 10.88, "volume_Å3_per_atom": 14.65, "magnetic_order": "antiferromagnetic", "kind_of_order_is_decided_in_this_method": false, "net_moment_μB_per_formula_unit": 0.0, "dimensions_of_bonding": 3, "is_polar": true, "nearest_neighbours_Å": {"V–Pd": 2.63, "Pd–Pd": 2.66}, "neighbours": {"V1": "10 Pd at 2.63 to 2.81 Å and 2 V at 2.91 Å [cuboctahedron]", "V2": "11 Pd at 2.66 to 2.77 Å and 1 V at 2.91 Å [cuboctahedron]", "Pd1, Pd2 and Pd6": "10 Pd at 2.66 to 2.84 Å and 2 V at 2.66 to 2.76 Å [cuboctahedron]", "Pd3": "2 V at 2.69 Å and 10 Pd (2 at 2.71, 6 at 2.79 and 2 at 2.82 Å) [cuboctahedron]", "Pd4": "1 V at 2.63 Å and 11 Pd at 2.72 to 2.84 Å [cuboctahedron]", "Pd5": "8 Pd at 2.66 to 2.84 Å and 4 V (2 at 2.69, 1 at 2.70 and 1 at 2.81 Å) [cuboctahedron]", "Pd7": "3 V (1 at 2.68, 1 at 2.74 and 1 at 2.77 Å) and 9 Pd at 2.70 to 2.79 Å [cuboctahedron]"}, "lowest_mixture_of_other_formulas": [{"formula": "VPd5", "space_group": "Cmmm", "share_of_atoms": 0.75, "formation_energy_eV_per_atom": -0.224, "structure_is_from": "Alexandria"}, {"formula": "VPd3", "space_group": "I4/mmm", "share_of_atoms": 0.25, "formation_energy_eV_per_atom": -0.278, "structure_is_from": "the Materials Project"}], "energy_above_that_mixture_meV_per_atom": 21}, "structure": {"cell": {"a": 7.746, "b": 7.698, "c": 7.862}, "sites": [["V", "2a", 0, 0, 0], ["V", "4c", 0.2588, 0, 0.2679], ["Pd", "2a", 0, 0, 0.5084], ["Pd", "2b", 0.5, 0, 0.0211], ["Pd", "2b", 0.5, 0, 0.5133], ["Pd", "4c", 0.2413, 0, 0.7653], ["Pd", "4d", 0, 0.2321, 0.2576], ["Pd", "4e", 0.5, 0.2463, 0.2663], ["Pd", "8f", 0.2459, 0.2439, 0.015]], "relaxed_in": "r²SCAN", "before_relaxation": {"source": "a calculated one from the Alexandria database", "space_group": "Amm2", "cell": {"a": 7.735, "b": 7.738, "c": 8}, "sites": [["V", "2a", 0, 0, 0], ["V", "4c", 0.262, 0, 0.2889], ["Pd", "2a", 0, 0, 0.5248], ["Pd", "2b", 0.5, 0, 0.041], ["Pd", "2b", 0.5, 0, 0.5267], ["Pd", "4c", 0.2387, 0, 0.7807], ["Pd", "4d", 0, 0.2241, 0.2725], ["Pd", "4e", 0.5, 0.2464, 0.2831], ["Pd", "8f", 0.2439, 0.2411, 0.0308]]}}, "notes_on_the_results": {"notes": ["The relaxed crystal is itself among the listed phases, one from Alexandria.", "The magnetic order is undecided, since the lowest states are too close to rank with confidence."]}, "run_times": {"relaxation_and_ground_state": ["The learned potential PET-OMat, first guess at the structure, which DFT may not use (16 atoms): 9 s on 4 vCPUs (Intel Xeon).", "r²SCAN single point, 9 runs (spin-polarised): from 25 s (16 atoms, 36 k-points) to 9.1 min (32 atoms, 96 k-points, light settings) on 4 vCPUs, summing to 30 min.", "r²SCAN single point (32 atoms, 128 k-points, spin-polarised, light settings): 7 s on one H100 GPU.", "r²SCAN single point, 4 runs (32 atoms, spin-polarised): from 84 s (96 k-points, light settings) to 7.3 min (128 k-points, light settings) on 16 vCPUs, summing to 16 min.", "r²SCAN relaxation (16 atoms, 192 k-points, spin-polarised, 6 steps): 2.1 min on 16 vCPUs (Intel Xeon).", "r²SCAN single point (16 atoms, 192 k-points, light settings): 33 s on 4 vCPUs (AMD EPYC).", "r²SCAN single point, 6 runs (spin-polarised): from 21 s (16 atoms, 192 k-points, light settings) to 84 s (16 atoms, 392 k-points) on 16 vCPUs (AMD EPYC), summing to 4.4 min.", "r²SCAN relaxation (16 atoms, 150 k-points, spin-polarised, 8 steps): 2.1 min on 16 vCPUs (AMD EPYC).", "r²SCAN single point with band energies (32 atoms, 196 k-points, bands at 102 k-points, spin-polarised): 6.5 min on 16 vCPUs (Intel Xeon).", "Together these used 10 vCPU-hours and 7 s of an H100."]}}